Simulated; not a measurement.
{"step": "C2H5* → C2H4* + H*", "face": "Ir(111)", "about": "Part of a network of reactions for the thermal atomic layer deposition of Ir on itself. The slab was cut from the crystal at rev-vdW-DF2's lattice (a = 3.859 Å), and is 11.1 Å thick, with its lowest 67% of atoms held. In rev-vdW-DF2's tests of this slab with Cl, CO and an adatom, a finer k-mesh than the energies' moved an energy of adsorption by up to 0.02 eV (1.0%), a wider cell (where the site was the same) by 0.05 eV (2.3%), and more held layers by 0.06 eV (2.9%), where the percentages are of those energies' mean size.", "method": "Plane-wave PAW DFT in our DFT code. rev-vdW-DF2 made the structures and vibrations, from starts that learned potentials proposed, and r²SCAN+rVV10, optB88-vdW and RPBE are single points on those structures. optB88-vdW is close kin to rev-vdW-DF2, so their agreement shows little, and RPBE has no dispersion, so it binds large fragments too weakly. A star marks what is adsorbed. Each fragment is alone in its cell on a clean face, where a film that grows is crowded and rough. Energies are electronic, with no zero-point energy unless they say so. The slab is Ir96, with its lowest 64 atoms held, in a cell of 1.03 nm² by 27.5 Å, with a dipole correction. Its k-mesh is 2×2 shifted for structures and 3×3 shifted for energies, which are extrapolated from a Gaussian smearing of 0.2 eV. Each energy had a search for lower electronic states. rev-vdW-DF2's also tested for a magnet, and the other methods have spin only where it found one. Wavenumbers are with the slab held still, so by the reduced mass the stretch of a bond to one of its atoms is too low, by up to about half where that atom is much the lighter. Reactants and products are each at their lowest found, and apart, from runs that aren't among those timed here. Atoms count as bonded within 1.22 times the sum of their covalent radii plus 0.1 Å, and hollows of different stacking aren't told apart.", "search": "The learned potential PET-MAD began 18 scans and 40 guesses with the bonds half made, and refined the lowest, which it also tried at 24 other places. DFT tried 2 of the lowest paths, and a lower one may exist. Moves between sites and conformers are taken to be faster than the step. One calculator jumped between all these structures, which is the likely cause of any warning on its trajectory's energy.", "known_errors": ["Against 15 barriers of small molecules on Ru, Rh, Ir and NiAl, derived from measurements (three are those of functionals that match molecular beams, one of them RPBE), the mean absolute error was 0.41 eV (46% of the mean size) in rev-vdW-DF2, 0.50 (55%) in r²SCAN+rVV10, 0.35 (39%) in optB88-vdW and 0.16 (18%) in RPBE. On average rev-vdW-DF2 put the 7 from the gas 0.56 eV (77%) too low, the 5 splittings on the surface 0.29 eV (31%) too low and the 3 recombinations 0.28 eV (22%) too high. In rev-vdW-DF2, 29 differences between them of over 0.2 eV (0.87 on average) were 58% off, and 86% had the right sign. So rev-vdW-DF2 missed our pass mark (0.2 eV and 25%, with differences under 50% off and 85% right in sign). RPBE met it. Trends between faces are barely tested. No measured case had a halogen, a precursor or a large ligand, or was on Mo or a silicide.", "A random 162 steps were searched again on PET-MAD alone, about three times as hard and from another seed. In rev-vdW-DF2 its top was over 0.1 eV lower (about 14% of a typical barrier) in 24, and that much higher in 11. Only 10 of the lower ones were converged saddles that lead to the products, and those were at most 0.5 eV lower.", "As a test of the program alone, VASP made r²SCAN+rVV10 single points on the same structures for 1099 steps of smaller fragments without spin. Its barriers differed from our DFT code's by a mean 0.004 eV (0.6% of their mean size), and by at most 0.03."], "outcome": "The top is a saddle that was converged on DFT's forces, with a negative curvature along its mode. DFT relaxations from its two sides gave the structures before and after it. Those could stop at 0.05 eV/Å, so either may be a shelf and no true minimum.", "top_above_the_reactants_eV": {"rev-vdW-DF2": 0.41, "r²SCAN+rVV10": 0.36, "optB88-vdW": 0.52, "RPBE": 0.57, "range": "0.21 eV, 45% of their mean size (0.16 eV without RPBE)"}, "reaction_energy_eV": {"rev-vdW-DF2": -0.31, "r²SCAN+rVV10": -0.38, "optB88-vdW": -0.25, "RPBE": -0.13, "range": "0.25 eV, 93% of their mean size (0.13 eV without RPBE)", "signs": "agree"}, "rates": {"about": "By transition-state theory, at kT/h over the highest in free energy of the top and the two sides, with no tunnelling, diffusion or count of equivalent paths. Where two fragments meet, a constant is per site, and is to be multiplied by both coverages. The adsorbate's atoms vibrate harmonically on a rigid slab, with imaginary modes and those under 50 cm⁻¹ raised to that, which understates the entropy of what is loosely bound.", "°C": [200, 300, 400], "forward": {"rev-vdW-DF2_zero_point_change_to_the_top_eV": -0.12, "rev-vdW-DF2_prefactor_over_the_top_at_300_°C_per_s": "2.0e+12", "log10_rate_constant_per_s": {"rev-vdW-DF2": [9.2, 9.8, 10.2], "r²SCAN+rVV10": [9.7, 10.2, 10.6], "optB88-vdW": [8.0, 8.8, 9.4], "RPBE": [7.4, 8.3, 8.9], "range": [2.3, 1.9, 1.7], "range_without_RPBE": [1.7, 1.4, 1.2]}}, "backward": {"rev-vdW-DF2_zero_point_change_to_the_top_eV": -0.01, "rev-vdW-DF2_prefactor_over_the_top_at_300_°C_per_s": "7.6e+12", "log10_rate_constant_per_s": {"rev-vdW-DF2": [5.3, 6.7, 7.6], "r²SCAN+rVV10": [5.1, 6.5, 7.5], "optB88-vdW": [4.8, 6.3, 7.3], "RPBE": [5.5, 6.8, 7.7], "range": [0.7, 0.5, 0.4], "range_without_RPBE": [0.5, 0.4, 0.3]}}}, "in_rev-vdW-DF2": {"apart": {"C2H5*": "C to 1 Ir", "C2H4*": "C to 1 Ir (×2)", "H*": "H to 1 Ir"}, "along_the_path": {"before": {"eV_against_the_top_on_the_structures_mesh": -0.43, "parting_C4–H7_Å": 1.1, "bonded": "C to 1 Ir"}, "top": {"eV_against_the_top_on_the_structures_mesh": 0.0, "parting_C4–H7_Å": 1.51, "bonded": "C to 1 Ir (×2); H to 1 Ir"}, "after": {"eV_against_the_top_on_the_structures_mesh": -0.57, "parting_C4–H7_Å": 2.62, "bonded": "C to 1 Ir (×2); H to 3 Ir"}}, "at_the_top": {"bonds_to_the_slab_Å": {"C1–Ir(s)": [2.12], "C4–Ir(s)": [2.3], "H7–Ir(s)": [1.63]}, "own_bonds_Å": {"C1–H2": 1.1, "C1–H3": 1.1, "C1–C4": 1.51, "C4–H5": 1.1, "C4–H6": 1.09}, "bader_charge_e": 0.01, "bader_charges_e": {"C1": -0.1, "H2": 0.04, "H3": 0.02, "C4": -0.1, "H5": 0.04, "H6": 0.05, "H7": 0.05}, "work_function_eV": {"clean": 5.75, "with_it": 5.06}, "d_band_centre_of_the_bonded_atoms_when_clean_eV": -2.13, "largest_move_of_a_slab_atom_Å": 0.15, "wavenumbers_cm-1": "739i 124 133 183 264 425 562 645 795 980 1011 1052 1158 1198 1384 1400 2063 2916 2946 3009 3039", "structure_Å": "C1 0.00 0.00 2.16; H2 -1.00 -0.07 2.63; H3 0.66 -0.78 2.56; C4 0.57 1.39 2.34; H5 1.37 1.40 3.10; H6 -0.17 2.16 2.58; H7 1.70 2.09 1.64; Ir(s) -0.30 -0.43 0.11; Ir(s) 1.05 1.91 0.15"}}, "run_times": ["a search for a fragment's poses with the learned potential PET-MAD (103 atoms): 162 s on 16 vCPUs (AMD EPYC).", "a search for a step's saddles with the learned potential PET-MAD (103 atoms): 977 s on 16 vCPUs (AMD EPYC).", "rev-vdW-DF2 search for a saddle and its ends in our DFT code, with the learned potential PET-MAD choosing the steps (103 atoms): 1,195 s on 16 vCPUs (AMD EPYC).", "rev-vdW-DF2 relaxation of a slab in our DFT code (96 atoms): 58 s on 16 vCPUs (AMD EPYC).", "rev-vdW-DF2 single point on a slab in our DFT code, with a search for lower electronic states, 3 runs (96 to 103 atoms): 30 to 457 s each on 16 vCPUs (AMD EPYC).", "r²SCAN+rVV10 single point on a slab in our DFT code, with a search for lower electronic states, 2 runs (96 to 103 atoms): 206 to 222 s each on 16 vCPUs (AMD EPYC).", "optB88-vdW single point on a slab in our DFT code, with a search for lower electronic states, 2 runs (96 to 103 atoms): 52 to 69 s each on 16 vCPUs (AMD EPYC).", "RPBE single point on a slab in our DFT code, with a search for lower electronic states, 2 runs (96 to 103 atoms): 39 to 50 s each on 16 vCPUs (AMD EPYC).", "rev-vdW-DF2 force constants of an adsorbate by finite differences in our DFT code, 2 runs (103 atoms): 406 to 510 s each on 16 vCPUs (AMD EPYC)."]}